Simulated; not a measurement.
{"formula": "CaCl2", "space_group": "P4_2/mnm", "property": "Seebeck coefficient against doping and temperature", "of": {"carriers": "holes"}, "method": {"name": "Boltzmann equation at a constant relaxation time, on HSE06's bands with spin–orbit coupling, as our own script fitted them to its levels and r²SCAN's", "program": "The DFT code and BoltzTraP2 26.3.1", "known_error": "In our only tests with gaps over 1 eV in r²SCAN, on three oxides and TiCoSb, whose gaps reach 2.2 eV, it fell short of all 14 measured coefficients, typically by a third."}, "notes": ["BoltzTraP2 interpolated the bands from 84 k-points that symmetry leaves distinct, and misses further points near the edges by about 1 meV.", "Each mass is that of one parabolic band with as many holes and the same conductivity or Seebeck coefficient.", "The values without an axis are for grains of all orientations side by side.", "While one sign of carrier conducts, the coefficient depends on how the relaxation time changes with energy, and not on its length. The second set of values has scattering in proportion to the density of states, which in doped crystals missed measurements by more, nearly always falling short, and sometimes had the wrong sign.", "Doping only moves the Fermi level in the static crystal's bands, which is crude at 10²¹ per cm³. Phonon drag and polarons are left out, and whether the crystal can be so doped or so heated isn't calculated.", "The remaining notes are on the crystal's structure and ground state.", "A measured crystal that otherwise matches it is reported with a distortion to a lower symmetry, which the calculated one lacks.", "A real form can lie above another if it is made at high pressure or temperature. DFT can also misrank two forms, as r²SCAN puts rutile above anatase, and hcp Co above bcc.", "The gap of a halide in r²SCAN+rVV10 is typically 25 to 35% too narrow, by our tests."], "caution": "Some of these results are doubtful; see the notes after them.", "values": {"net_doping_per_cm3": [1e+18, 1e+19, 1e+20, 1e+21], "seebeck_coefficient_microvolt_per_K": {"300 K": [586, 388, 199, 68], "600 K": [688, 491, 297, 138], "900 K": [762, 564, 368, 193]}, "seebeck_coefficient_with_scattering_by_density_of_states_microvolt_per_K": {"300 K": [530, 334, 150, 23], "600 K": [618, 420, 226, 60], "900 K": [676, 477, 281, 101]}, "seebeck_coefficient_by_axis_microvolt_per_K": {"a": {"300 K": [585, 388, 199, 69], "600 K": [688, 490, 296, 136], "900 K": [760, 562, 366, 190]}, "c": {"300 K": [586, 389, 200, 68], "600 K": [691, 493, 299, 141], "900 K": [768, 570, 374, 200]}}, "conductivity_over_relaxation_time_1e18_per_ohm_m_s": {"300 K": [0.013, 0.13, 1.3, 10], "600 K": [0.011, 0.11, 1.1, 9.7], "900 K": [0.0095, 0.095, 0.93, 8.4]}, "conductivity_over_relaxation_time_by_axis_1e18_per_ohm_m_s": {"a": {"300 K": [0.014, 0.14, 1.3, 11], "600 K": [0.012, 0.12, 1.2, 10], "900 K": [0.0099, 0.098, 0.97, 8.7]}, "c": {"300 K": [0.012, 0.12, 1.1, 9.5], "600 K": [0.01, 0.1, 1.0, 8.8], "900 K": [0.0087, 0.087, 0.86, 7.8]}}, "fermi_level_below_the_valence_band_top_eV": {"300 K": [-0.11, -0.05, 0.02, 0.15], "600 K": [-0.28, -0.16, -0.04, 0.13], "900 K": [-0.49, -0.31, -0.13, 0.08]}, "conductivity_mass_in_electron_masses": {"300 K": [2.2, 2.2, 2.2, 2.7], "600 K": [2.5, 2.5, 2.5, 2.9], "900 K": [3.0, 3.0, 3.0, 3.4]}, "seebeck_mass_in_electron_masses": {"300 K": [2.0, 2.0, 2.1, 2.3], "600 K": [2.3, 2.3, 2.3, 2.7], "900 K": [2.7, 2.7, 2.7, 3.0]}, "highest_power_factor_over_relaxation_time_1e10_W_per_m_K2_s": {"300 K": 5.5, "600 K": 18, "900 K": 31}, "doping_at_that_power_factor_per_cm3": {"300 K": 2e+20, "600 K": 1e+21, "900 K": 1e+21}, "seebeck_coefficient_at_that_power_factor_microvolt_per_K": {"300 K": 139, "600 K": 138, "900 K": 193}, "gap_of_these_bands_eV": 6.92}, "structure": {"cell": {"a": 6.365, "c": 4.147}, "sites": [["Ca", "2a", 0, 0, 0], ["Cl", "4f", 0.3026, 0.3026, 0]], "relaxed_in": "r²SCAN+rVV10", "starting_structure": "a calculated one from the Materials Project"}, "ground_state": {"method": "r²SCAN+rVV10", "program": "dft", "energy_above_hull_meV_per_atom": 13, "magnetic_order": "none"}, "notes_on_the_results": {"notes": ["The bands are r²SCAN's, corrected by a fit to HSE06's own levels at 57 k-points. Near the edges the fit misses a point that is left out of it by about 5 meV, on average.", "The bands have a gap of 6.92 eV, against a gap of 5.92 eV in r²SCAN with spin–orbit coupling.", "Within 0.3 eV of their top, the valence bands have maxima at Γ (one valley), at Γ (one valley, 0.21 eV lower) and at Γ (one valley, 0.29 eV lower).", "The highest power factor is sought among the dopings of 10¹⁷ to 10²¹ per cm³ that give the coefficient the carriers' own sign, and leave the Fermi level within 0.5 eV of the gap. At 600 and 900 K it is still rising at one of those limits.", "The remaining notes are on the crystal's structure and ground state.", "The crystal lies 13 meV per atom above another structure of this formula, one built by analogy in space group Pbca."]}, "run_times": {"this_property": ["r²SCAN single point, 2 runs (6 atoms): 6 s (54 k-points) and 7 s (216 k-points) on 4 vCPUs (AMD EPYC).", "r²SCAN single point with band energies, 2 runs (6 atoms, 54 k-points): 5 s (bands at 10 k-points) and 10 s (bands at 60 k-points) on 4 vCPUs (AMD EPYC).", "r²SCAN+SOC single point with band energies, 2 runs (6 atoms, 54 k-points): 6 s (bands at 36 k-points) and 12 s (bands at 55 k-points) on 16 vCPUs (Intel Xeon).", "r²SCAN+SOC single point with band energies, 3 runs (6 atoms, 54 k-points): from 10 s (bands at 7 k-points) to 24 s (bands at 9 k-points) on 4 vCPUs (Intel Xeon), summing to 47 s.", "Gaussian-process model of a hybrid's correction to the bands, 3 runs: 1 to 2 s each on 4 vCPUs, summing to 5 s.", "HSE06+SOC single point with band energies, 2 runs (6 atoms, 45 k-points, light settings): 54 s (bands at 20 k-points) and 66 s (bands at 28 k-points) on 16 vCPUs (Intel Xeon).", "BoltzTraP2, band interpolation and Boltzmann transport (6 atoms, 14 bands, 84 irreducible k-points): 4 s on 4 vCPUs (AMD EPYC).", "BoltzTraP2, band interpolation and search for valleys (6 atoms, 14 bands, 84 irreducible k-points): 2 s on 4 vCPUs (AMD EPYC).", "Together these used 43 vCPU-minutes."]}}